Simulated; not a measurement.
{"formula": "LiSeF5", "space_group": "Cc", "property": "point defect", "of": {"defect": "S on F's site", "site": ["F", "4a", 0.3883, 0.2027, 0.6329]}, "method": {"name": "r²SCAN supercell at one k-point, searched from several starting structures in PBEsol, corrected for its size, and set against HSE06's band edges", "program": "VASP 6.6.1, with our DFT code for the band edges and the permittivity, and pydefect 0.10.1 for the correction", "known_error": "Twenty-four acceptors' levels were 0.26 eV from measured ones on average, and mostly too deep; formation energies were 0.5 eV off for Schottky and Frenkel pairs, nearly all in halides, and a like calculation of neutral oxygen vacancies was 0.8 eV off."}, "notes": ["Only the nearest neighbours are listed, so longer bonds may be left out.", "The remaining notes are on the crystal's structure and ground state.", "The gap of a halide in r²SCAN is typically 25 to 35% too narrow, by our tests."], "caution": "Some of these results are doubtful; see the notes after them.", "structure": {"cell": {"a": 8.837, "b": 6.774, "c": 7.077, "beta": 112.14}, "sites": [["Li", "4a", 0, 0.156, 0], ["Se", "4a", 0.224, 0.2759, 0.724], ["F", "4a", 0.0928, 0.3332, 0.8723], ["F", "4a", 0.1459, 0.0149, 0.6926], ["F", "4a", 0.3274, 0.4807, 0.3039], ["F", "4a", 0.3883, 0.2027, 0.6329], ["F", "4a", 0.3586, 0.1935, 0.9544]], "relaxed_in": "r²SCAN", "starting_structure": "a calculated one from the Alexandria database"}, "values": {"stable_charges": null, "transition_levels": null, "formation_energy_with_fermi_level_at_valence_band_top_eV": null, "formation_energy_with_fermi_level_in_mid_gap_eV": null}, "ground_state": {"method": "r²SCAN", "program": "our DFT code", "energy_above_hull_meV_per_atom": 14, "magnetic_order": "none"}, "notes_on_the_results": {"notes": ["Charges from +3 to −1 were calculated, in a supercell of 70 atoms whose images lie 9.8 Å apart. There, at one mean-value k-point, away from Γ, VASP relaxed 18 defect structures with PBEsol, and then, with r²SCAN, the best at each charge that the defect held. A relaxation stops, often at its first step in the second functional, once it is predicted to gain under 4 meV more in the first or 8 meV in the second, and that gain is counted. One that runs out of steps may have up to 50 meV left. The size correction (after Kumagai and Oba) uses a static permittivity of 3.4 to 6.6 by axis. Of three sites it is on the one that is lowest at a charge of −1, by 0.20 and 0.27 eV in PBEsol. Its other charges were started only there, and on another site its levels may differ. Of the five sites that F has, only three were calculated.", "The band edges are HSE06's, by our DFT code, 7.2 eV apart. Aligned by the mean electrostatic potential, HSE06's valence-band top lies 0.70 eV below r²SCAN's, and its conduction-band bottom 0.48 eV above r²SCAN's, whose gap is 5.97 eV with the supercell's settings. Unless it is said below, a deep level stays put while those edges move, so its depth changes by that edge's shift.", "The defect's levels aren't settled, since at a charge of +3 the whole cell rearranged. Started from the same rearrangement, the perfect supercell gains nothing that matters in PBEsol, so the rearrangement is the defect's own, and reaches too far for this cell.", "The study goes on without counting those runs of the defect, so none of the numbers below is settled. That leaves no calculated state at a charge of +3, though one there may be stable. It may lie far lower, so any formation energy below may be far too high, and any charge beyond those that were calculated is a guess. As the Fermi level rises through the gap, the defect's charge goes from +2 to +1, then −1. (+2/+1) lies 0.72 eV above the valence-band top and 6.44 eV below the conduction-band bottom. (+1/−1) lies 3.38 eV above the valence-band top and 3.78 eV below the conduction-band bottom. It takes more than one electron at once (negative U), and there the charge 0 lies 0.55 eV higher. A missing state could only deepen the acceptor level.", "At a charge of −1, it has 1 Se at 2.04 Å, where F had 1 Li at 1.86 Å and 1 Se at 1.86 Å (of which 1 Li is now 2.68 Å away), and lies 1.2 Å off the site, and 2 F atoms have moved 1.2 Å towards the defect's site. At a charge of +1, it has 1 F at 1.61 Å, where F had 1 Li at 1.86 Å and 1 Se at 1.86 Å (of which 1 Li is now 3.64 Å away and 1 Se is now 2.14 Å away), and lies 1.0 Å off the site, and one F atom has moved 2.1 Å off its site. At a charge of +2, with one unpaired electron and 65% of the atoms' spin on one S, it has 2 F at 1.63 to 1.85 Å, where F had 1 Li at 1.86 Å and 1 Se at 1.86 Å (of which 1 Li is now 3.94 Å away and 1 Se is now 2.28 Å away), and lies 1.3 Å off the site, and one F atom has moved 1.9 Å off its site.", "Formation energy, not settled: 1.94 eV with the Fermi level in mid-gap (−1.97 eV at the valence-band top and −1.64 eV at the conduction-band bottom), under the conditions of growth that favour the defect most, with chemical potentials, counted from the elements at 0 K, of 0.00 eV for S and −2.25 eV for F, in equilibrium with elemental S, elemental Se and solid SeF₄ from the Materials Project. Where the energy is below zero, the defect would form until it had moved the Fermi level. These energies put the crystal 14 meV per atom above its competing phases of other formulas, which is within the functional's error, so it is taken as level with them, which narrows the chemical potentials' range or fixes them.", "At a charge of +3, +1 and −1 at least one starting structure didn't settle, or rearranged the whole cell, and is left out.", "These further numbers aren't settled. A state at a charge of +3 isn't counted, since the whole cell rearranged. If it is counted, then by r²SCAN's own states, at +3, +2, +1, 0 and −1, (+3/+1) lies 1.55 eV above the valence-band top.", "The remaining notes are on the crystal's structure and ground state.", "The crystal's relaxation moved far from the starting structure."]}, "run_times": {"this_property": ["Our DFT code, r²SCAN single point (14 atoms, 48 k-points): 17 s on 4 vCPUs (Intel Xeon).", "Our DFT code, HSE06 single point with band energies (14 atoms, 30 k-points, bands at 4 k-points): 98 s on 16 vCPUs (Intel Xeon).", "Our DFT code, r²SCAN single point with band energies (14 atoms, 128 k-points, bands at 4 k-points): 28 s on 4 vCPUs (Intel Xeon).", "Our DFT code, r²SCAN DFPT Γ-point phonons, permittivity and Born charges with their ground state (14 atoms, 48 k-points, further k-points of its own for the field's response): 36 s on 16 vCPUs (Intel Xeon).", "pydefect, finite-size charge corrections, 21 runs: 2 to 4 s each on 4 vCPUs (AMD EPYC), summing to 55 s.", "Its runs, timed or not, include those on the perfect crystal, and any on an element, but not those behind its hull of competing phases."]}}